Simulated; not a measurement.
{"series": "Responses to fields and strains: Fluorite oxides with 2 Y on cation sites and 1 W on cation sites, in a cell of 32 formula units, stress-free", "what_changes": "the host", "about": "These values are gathered from the members' own records, and the series may have further members that aren't given here. A pair of members is compared in the methods that have both. The methods disagree on it if two put it in opposite orders, each by more than any stated margin, and it's otherwise too close to tell if one is within that margin. Signs are counted likewise. A percentage is null where the mean size is within the margin. Agreement between methods doesn't show that they're right.", "quantities": [{"quantity": "the polar phase's mean static permittivity", "methods_and_checks": ["DFT, for one domain at 0 K, from structures that the learned potential PET-MAD proposed. Each functional has its own relaxations. Against measurements, the static permittivity of stress-free cells in r²SCAN+rVV10 had errors of −31 to +145% (8 values) in HfO2 and its alloys and −11 to +27% (6 values) in ZrO2 and its alloys."], "members": [{"member": "Hf0.5Zr0.5O2", "r²SCAN+rVV10": 23.7, "r²SCAN": 24.7, "PBEsol": 25.1, "LDA": 23.5, "HSE06": 23.7}, {"member": "HfO2", "r²SCAN+rVV10": 21.8, "r²SCAN": 22.6, "PBEsol": 23.2, "LDA": 21.8, "HSE06": 21.8}, {"member": "ZrO2", "r²SCAN+rVV10": 25.8, "r²SCAN": 26.9, "PBEsol": 27.1, "LDA": 25.1, "HSE06": 25.9}], "agreement": {"margin": 0.3, "all methods": {"on_each_member's_sign": {"agree": 3, "disagree": 0}, "on_each_pair's_order": {"agree": 3, "disagree": 0}}, "r²SCAN against r²SCAN+rVV10": {"on_each_member's_sign": {"agree": 3, "disagree": 0}, "on_each_pair's_order": {"agree": 3, "disagree": 0}, "mean_difference": 0.967, "mean_absolute_difference_as_percent_of_the_mean_size": 4.1, "mean_absolute_difference_in_changes_between_members_as_percent_of_their_mean_size": 7.5}, "PBEsol against r²SCAN+rVV10": {"on_each_member's_sign": {"agree": 3, "disagree": 0}, "on_each_pair's_order": {"agree": 3, "disagree": 0}, "mean_difference": 1.37, "mean_absolute_difference_as_percent_of_the_mean_size": 5.8, "mean_absolute_difference_in_changes_between_members_as_percent_of_their_mean_size": 2.5}, "LDA against r²SCAN+rVV10": {"on_each_member's_sign": {"agree": 3, "disagree": 0}, "on_each_pair's_order": {"agree": 3, "disagree": 0}, "mean_difference": -0.3, "mean_absolute_difference_as_percent_of_the_mean_size": 1.3, "mean_absolute_difference_in_changes_between_members_as_percent_of_their_mean_size": 17.5}, "HSE06 against r²SCAN+rVV10": {"on_each_member's_sign": {"agree": 3, "disagree": 0}, "on_each_pair's_order": {"agree": 3, "disagree": 0}, "mean_difference": 0.0333, "mean_absolute_difference_as_percent_of_the_mean_size": 0.1, "mean_absolute_difference_in_changes_between_members_as_percent_of_their_mean_size": 2.5}}}, {"quantity": "the polar phase's e33, in C/m²", "methods_and_checks": ["DFT, for one domain at 0 K, from structures that the learned potential PET-MAD proposed. Each functional has its own relaxations. Signs are for an axis along the polarisation, as counted from the fluorite structure. This quantity wasn't checked against measurements in HfO2 or ZrO2."], "members": [{"member": "Hf0.5Zr0.5O2", "r²SCAN+rVV10": -1.58, "r²SCAN": -1.47, "PBEsol": -1.48, "LDA": -1.64, "HSE06": -1.43}, {"member": "HfO2", "r²SCAN+rVV10": -1.45, "r²SCAN": -1.36, "PBEsol": -1.38, "LDA": -1.5, "HSE06": -1.37}, {"member": "ZrO2", "r²SCAN+rVV10": -1.75, "r²SCAN": -1.66, "PBEsol": -1.62, "LDA": -1.81, "HSE06": -1.59}], "agreement": {"margin": 0.015, "all methods": {"on_each_member's_sign": {"agree": 3, "disagree": 0}, "on_each_pair's_order": {"agree": 3, "disagree": 0}}, "r²SCAN against r²SCAN+rVV10": {"on_each_member's_sign": {"agree": 3, "disagree": 0}, "on_each_pair's_order": {"agree": 3, "disagree": 0}, "mean_difference": 0.0967, "mean_absolute_difference_as_percent_of_the_mean_size": 6.1, "mean_absolute_difference_in_changes_between_members_as_percent_of_their_mean_size": 6.7}, "PBEsol against r²SCAN+rVV10": {"on_each_member's_sign": {"agree": 3, "disagree": 0}, "on_each_pair's_order": {"agree": 3, "disagree": 0}, "mean_difference": 0.1, "mean_absolute_difference_as_percent_of_the_mean_size": 6.3, "mean_absolute_difference_in_changes_between_members_as_percent_of_their_mean_size": 20.0}, "LDA against r²SCAN+rVV10": {"on_each_member's_sign": {"agree": 3, "disagree": 0}, "on_each_pair's_order": {"agree": 3, "disagree": 0}, "mean_difference": -0.0567, "mean_absolute_difference_as_percent_of_the_mean_size": 3.6, "mean_absolute_difference_in_changes_between_members_as_percent_of_their_mean_size": 3.3}, "HSE06 against r²SCAN+rVV10": {"on_each_member's_sign": {"agree": 3, "disagree": 0}, "on_each_pair's_order": {"agree": 3, "disagree": 0}, "mean_difference": 0.13, "mean_absolute_difference_as_percent_of_the_mean_size": 8.2, "mean_absolute_difference_in_changes_between_members_as_percent_of_their_mean_size": 26.7}}}, {"quantity": "the polar phase's d33 with its plane clamped, in pm/V", "methods_and_checks": ["DFT, for one domain at 0 K, from structures that the learned potential PET-MAD proposed. Each functional has its own relaxations. Signs are for an axis along the polarisation, as counted from the fluorite structure. This quantity wasn't checked against measurements in HfO2 or ZrO2."], "members": [{"member": "Hf0.5Zr0.5O2", "r²SCAN+rVV10": -4.23, "r²SCAN": -3.92, "PBEsol": -4.1, "LDA": -4.41, "HSE06": -3.69}, {"member": "HfO2", "r²SCAN+rVV10": -3.73, "r²SCAN": -3.46, "PBEsol": -3.69, "LDA": -3.88, "HSE06": -3.44}, {"member": "ZrO2", "r²SCAN+rVV10": -4.85, "r²SCAN": -4.57, "PBEsol": -4.61, "LDA": -5.0, "HSE06": -4.23}], "agreement": {"margin": 0.05, "all methods": {"on_each_member's_sign": {"agree": 3, "disagree": 0}, "on_each_pair's_order": {"agree": 3, "disagree": 0}}, "r²SCAN against r²SCAN+rVV10": {"on_each_member's_sign": {"agree": 3, "disagree": 0}, "on_each_pair's_order": {"agree": 3, "disagree": 0}, "mean_difference": 0.287, "mean_absolute_difference_as_percent_of_the_mean_size": 6.7, "mean_absolute_difference_in_changes_between_members_as_percent_of_their_mean_size": 3.6}, "PBEsol against r²SCAN+rVV10": {"on_each_member's_sign": {"agree": 3, "disagree": 0}, "on_each_pair's_order": {"agree": 3, "disagree": 0}, "mean_difference": 0.137, "mean_absolute_difference_as_percent_of_the_mean_size": 3.2, "mean_absolute_difference_in_changes_between_members_as_percent_of_their_mean_size": 17.9}, "LDA against r²SCAN+rVV10": {"on_each_member's_sign": {"agree": 3, "disagree": 0}, "on_each_pair's_order": {"agree": 3, "disagree": 0}, "mean_difference": -0.16, "mean_absolute_difference_as_percent_of_the_mean_size": 3.7, "mean_absolute_difference_in_changes_between_members_as_percent_of_their_mean_size": 2.7}, "HSE06 against r²SCAN+rVV10": {"on_each_member's_sign": {"agree": 3, "disagree": 0}, "on_each_pair's_order": {"agree": 3, "disagree": 0}, "mean_difference": 0.483, "mean_absolute_difference_as_percent_of_the_mean_size": 11.3, "mean_absolute_difference_in_changes_between_members_as_percent_of_their_mean_size": 29.5}}}, {"quantity": "the tetragonal phase's mean static permittivity", "methods_and_checks": ["DFT, for one domain at 0 K, from structures that the learned potential PET-MAD proposed. Each functional has its own relaxations. Against measurements, the static permittivity of stress-free cells in r²SCAN+rVV10 had errors of −31 to +145% (8 values) in HfO2 and its alloys and −11 to +27% (6 values) in ZrO2 and its alloys."], "members": [{"member": "Hf0.5Zr0.5O2", "r²SCAN+rVV10": 44.8, "r²SCAN": 52.1, "PBEsol": 45.6, "LDA": 38.1, "HSE06": 46.6}, {"member": "HfO2", "note": "In every method the tetragonal cell has distorted with the cell's own period, and only 34 to 76% of the Hf and Zr that could have eight bonds keep them. That can halve its permittivity. The tetragonal phase's atoms moved further after its cell was relaxed, which leaves a stress of 2.5 GPa in PBEsol.", "r²SCAN+rVV10": 47.2, "r²SCAN": 56.5, "PBEsol": 32.4, "LDA": 29.2, "HSE06": 45.0}, {"member": "ZrO2", "r²SCAN+rVV10": 38.9, "r²SCAN": 45.4, "PBEsol": 42.9, "LDA": 37.8, "HSE06": 40.3}], "agreement": {"margin": 0.4, "all methods": {"on_each_member's_sign": {"agree": 3, "disagree": 0}, "on_each_pair's_order": {"agree": 0, "disagree": 2, "too_close_to_tell": 1}}, "r²SCAN against r²SCAN+rVV10": {"on_each_member's_sign": {"agree": 3, "disagree": 0}, "on_each_pair's_order": {"agree": 3, "disagree": 0}, "mean_difference": 7.7, "mean_absolute_difference_as_percent_of_the_mean_size": 17.6, "mean_absolute_difference_in_changes_between_members_as_percent_of_their_mean_size": 33.7}, "PBEsol against r²SCAN+rVV10": {"on_each_member's_sign": {"agree": 3, "disagree": 0}, "on_each_pair's_order": {"agree": 1, "disagree": 2}, "mean_difference": -3.33, "mean_absolute_difference_as_percent_of_the_mean_size": 15.0, "mean_absolute_difference_in_changes_between_members_as_percent_of_their_mean_size": 226.5}, "LDA against r²SCAN+rVV10": {"on_each_member's_sign": {"agree": 3, "disagree": 0}, "on_each_pair's_order": {"agree": 0, "disagree": 2, "too_close_to_tell": 1}, "mean_difference": -8.6, "mean_absolute_difference_as_percent_of_the_mean_size": 19.7, "mean_absolute_difference_in_changes_between_members_as_percent_of_their_mean_size": 203.6}, "HSE06 against r²SCAN+rVV10": {"on_each_member's_sign": {"agree": 3, "disagree": 0}, "on_each_pair's_order": {"agree": 2, "disagree": 1}, "mean_difference": 0.333, "mean_absolute_difference_as_percent_of_the_mean_size": 4.1, "mean_absolute_difference_in_changes_between_members_as_percent_of_their_mean_size": 48.2}}}, {"quantity": "the monoclinic phase's mean static permittivity", "methods_and_checks": ["DFT, for one domain at 0 K, from structures that the learned potential PET-MAD proposed. Each functional has its own relaxations. Against measurements, the static permittivity of stress-free cells in r²SCAN+rVV10 had errors of −31 to +145% (8 values) in HfO2 and its alloys and −11 to +27% (6 values) in ZrO2 and its alloys."], "members": [{"member": "Hf0.5Zr0.5O2", "r²SCAN+rVV10": 19.2, "r²SCAN": 19.6, "PBEsol": 20.1, "LDA": 19.0, "HSE06": 18.8}, {"member": "HfO2", "r²SCAN+rVV10": 17.9, "r²SCAN": 18.4, "PBEsol": 18.9, "LDA": 18.0, "HSE06": 17.7}, {"member": "ZrO2", "r²SCAN+rVV10": 20.3, "r²SCAN": 20.7, "PBEsol": 21.2, "LDA": 19.9, "HSE06": 19.9}], "agreement": {"margin": 0.2, "all methods": {"on_each_member's_sign": {"agree": 3, "disagree": 0}, "on_each_pair's_order": {"agree": 3, "disagree": 0}}, "r²SCAN against r²SCAN+rVV10": {"on_each_member's_sign": {"agree": 3, "disagree": 0}, "on_each_pair's_order": {"agree": 3, "disagree": 0}, "mean_difference": 0.433, "mean_absolute_difference_as_percent_of_the_mean_size": 2.3, "mean_absolute_difference_in_changes_between_members_as_percent_of_their_mean_size": 4.2}, "PBEsol against r²SCAN+rVV10": {"on_each_member's_sign": {"agree": 3, "disagree": 0}, "on_each_pair's_order": {"agree": 3, "disagree": 0}, "mean_difference": 0.933, "mean_absolute_difference_as_percent_of_the_mean_size": 4.9, "mean_absolute_difference_in_changes_between_members_as_percent_of_their_mean_size": 4.2}, "LDA against r²SCAN+rVV10": {"on_each_member's_sign": {"agree": 3, "disagree": 0}, "on_each_pair's_order": {"agree": 3, "disagree": 0}, "mean_difference": -0.167, "mean_absolute_difference_as_percent_of_the_mean_size": 1.2, "mean_absolute_difference_in_changes_between_members_as_percent_of_their_mean_size": 20.8}, "HSE06 against r²SCAN+rVV10": {"on_each_member's_sign": {"agree": 3, "disagree": 0}, "on_each_pair's_order": {"agree": 3, "disagree": 0}, "mean_difference": -0.333, "mean_absolute_difference_as_percent_of_the_mean_size": 1.7, "mean_absolute_difference_in_changes_between_members_as_percent_of_their_mean_size": 8.3}}}]}